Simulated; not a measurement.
{"formula": "CsNdS2", "space_group": "P6_3/mmc", "property": "lattice thermal conductivity", "of": {"temperature_K": 300}, "method": {"name": "the phonons' Boltzmann equation with three-phonon, four-phonon and isotope scattering, and wave-like tunnelling between branches, on forces from r²SCAN+rVV10", "program": "Our DFT code, phono3py 4.13 and FourPhonon 1.3, with our own scripts for the force constants", "known_error": "In our test of r²SCAN near 300 K on 44 crystals that are bonded in three dimensions, it lay typically 13% above single crystals' measured values and 50% above polycrystals', and one in ten was off by a factor of 2."}, "notes": ["The crystal is taken as perfectly ordered, and any mixing of its elements on one kind of site, as in a solid solution, would usually lower the conductivity, and greatly if their masses differ widely.", "The conductivity is a mean over directions, for the perfect lattice as it is at 0 K, whether or not that survives to this temperature.", "The force constants were fitted to the forces in 78 randomly displaced supercells, with Born charges found by perturbation theory in our DFT code with r²SCAN.", "The strongest bonds set the cubic forces' share, which says little of a loosely held atom.", "The carriers' medians are weighted by the heat that each mode carries, and that of the free path needn't be the product of the other two. These medians follow whichever modes still carry the heat, so more scattering can raise them.", "Branches are counted from the lowest at each wavevector.", "The phonons' mesh has 1,445 wavevectors, and a listed mode's share of the heat is that of all its equivalent wavevectors together. The modes nearest Γ also stand for the longer waves that the mesh misses, so their shares, and those of the lowest frequencies, depend on the mesh.", "Tunnelling between branches is in the conductivity, and is left out of the shares of the heat and of the medians.", "The grains' walls are taken to scatter every phonon. The values by axis within one grain include tunnelling.", "The 4f levels of Nd, which scatter phonons and hold heat in a real crystal, are left out.", "Wavevectors q are in the reciprocal axes of the conventional cell.", "Our tests of these vibrations against measurement had no crystal with a partly filled 4f shell in the core.", "The remaining notes are on the crystal's structure and ground state.", "Nd is calculated as trivalent, with its 4f electrons held in the core, so their moment and levels are left out. Its PAW file is pslibrary's, regenerated with an added f projector that was set by agreement with VASP.", "The gap in r²SCAN+rVV10 is usually too narrow, but the 4f levels that are left out, above all Pr's and Tb's, can really lie inside a wide gap, and make the real one narrower still."], "caution": "Some of these results are doubtful; see the notes after them.", "structure": {"cell": {"a": 4.204, "c": 16.089}, "sites": [["Cs", "2c", "1/3", "2/3", 0.25], ["Nd", "2a", 0, 0, 0], ["S", "4f", "1/3", "2/3", 0.5946]], "relaxed_in": "r²SCAN+rVV10", "starting_structure": "a calculated one from the Materials Project"}, "values": {"conductivity_W_per_m_K": 3.5, "conductivity_by_axis_W_per_m_K": {"a": 4.1, "b": 4.1, "c": 2.3}, "isotopically_pure_conductivity_W_per_m_K": 3.5, "conductivity_in_100_nm_grains_W_per_m_K": 2.4, "conductivity_by_axis_within_one_100_nm_grain_W_per_m_K": {"a": 3.0, "b": 3.0, "c": 1.4}, "frequency_below_which_heat_is_carried_in_100_nm_grains_cm-1": {"50%": 58, "90%": 117}, "percent_of_heat_by_the_lowest_three_branches_in_100_nm_grains": 38, "lattice_thermal_diffusivity_mm2_per_s": 2.7, "isochoric_heat_capacity_MJ_per_m3_K": 1.28, "heat_carriers": {"median_free_path_nm": 23, "median_speed_km_per_s": 2.0, "median_lifetime_ps": 14, "percent_of_heat_capacity_that_carries_half_the_heat": 3.2}, "frequency_below_which_heat_is_carried_cm-1": {"50%": 50, "90%": 107}, "percent_of_heat_by_frequency_cm-1": {"0 to 20": 10, "20 to 40": 29, "40 to 60": 24, "60 to 80": 12, "80 to 100": 11, "100 to 120": 7, "120 to 140": 2, "over 140": 5}, "percent_of_heat_by_branch": {"1": 14, "2": 17, "3": 19, "4": 6, "5": 7, "6": 3, "7 to 24": 34}, "modes_that_carry_the_most_heat": [{"branch": 3, "at": "q = (1/17, 0, 0)", "equivalent_wavevectors": 6, "frequency_cm-1": 22, "speed_km_per_s": 3.9, "lifetime_ps": 96, "percent_of_heat": 5.9}, {"branch": 2, "at": "q = (1/17, 0, 0)", "equivalent_wavevectors": 6, "frequency_cm-1": 12, "speed_km_per_s": 2.2, "lifetime_ps": 140, "percent_of_heat": 2.9}, {"branch": 2, "at": "q = (1/17, 0, 1/5)", "equivalent_wavevectors": 12, "frequency_cm-1": 16, "speed_km_per_s": 2.3, "lifetime_ps": 81, "percent_of_heat": 2.7}, {"branch": 3, "at": "q = (1/17, 0, 1/5)", "equivalent_wavevectors": 12, "frequency_cm-1": 27, "speed_km_per_s": 3.9, "lifetime_ps": 25, "percent_of_heat": 2.5}, {"branch": 3, "at": "q = (0, 0, 1/5)", "equivalent_wavevectors": 2, "frequency_cm-1": 17, "speed_km_per_s": 4.1, "lifetime_ps": 140, "percent_of_heat": 2.4}, {"branch": 2, "at": "q = (1/17, 0, 2/5)", "equivalent_wavevectors": 12, "frequency_cm-1": 23, "speed_km_per_s": 2.3, "lifetime_ps": 45, "percent_of_heat": 1.2}, {"branch": 5, "at": "q = (1/17, 0, 2/5)", "equivalent_wavevectors": 12, "frequency_cm-1": 39, "speed_km_per_s": 3.8, "lifetime_ps": 16, "percent_of_heat": 1.1}, {"branch": 3, "at": "q = (1/17, 1/17, 0)", "equivalent_wavevectors": 6, "frequency_cm-1": 36, "speed_km_per_s": 3.3, "lifetime_ps": 34, "percent_of_heat": 1.1}], "heat_capacity_weighted_anharmonic_linewidth_percent_of_frequency": 1.7, "cubic_forces_at_classical_thermal_displacements_percent_of_harmonic": 20, "four_phonon_percent_of_heat_carrying_phonons_scattering": 9, "tunnelling_percent_of_conductivity": 2}, "ground_state": {"method": "r²SCAN+rVV10", "program": "our DFT code", "energy_above_hull_meV_per_atom": 0, "magnetic_order_without_4f_moments": "none"}, "notes_on_the_results": {"notes": ["The conductivity would be 12% higher without four-phonon scattering, and 6% lower in the relaxation-time approximation.", "Our own correction for the longest sound waves, which phono3py's mesh samples poorly, gives 8% of the conductivity.", "By the fitted force constants, the lowest optical mode at Γ is 39 cm⁻¹, moving the atoms mostly perpendicular to c, with 76% of its kinetic energy on Nd and 24% on S; and the lowest mode of the waves that double the cell, at A, is 23 cm⁻¹, moving the atoms mostly perpendicular to c, with 47% of its kinetic energy on Nd, 34% on Cs and 19% on S. Under 40 cm⁻¹ the fit can be off by tens of cm⁻¹, and can hide a weak instability. A mode can be low because its atoms are heavy, so these shares needn't show which atom is held most loosely.", "A separate calculation of its harmonic spectrum, by frozen waves, found no imaginary mode at its own wavevectors."]}, "run_times": {"this_property": ["Drawing of randomly displaced supercells: 1 s on 4 vCPUs (AMD EPYC).", "Our DFT code, r²SCAN+rVV10 single point, 64 runs: from 8 s (32 atoms, 6 k-points) to 18 s (40 atoms, 16 k-points) on 16 vCPUs (AMD EPYC), summing to 11 min.", "Our DFT code, r²SCAN+rVV10 single point, 18 runs: from 14 s (24 atoms, 8 k-points) to 23 s (24 atoms, 9 k-points) on 4 vCPUs (AMD EPYC), summing to 5.9 min.", "Our DFT code, r²SCAN DFPT permittivity and Born charges with their ground state (8 atoms, 98 k-points, 128-point k-mesh for the field's response in a reduced basis, 288-point k-mesh for the sum of the electric susceptibility): 87 s on 4 vCPUs (AMD EPYC 9R45).", "phono3py and FourPhonon, phonon Boltzmann transport with three-phonon scattering and randomly sampled four-phonon processes, after a fit of force constants to given forces (8 atoms, 1,445 three-phonon q-points): 4.9 min on 16 vCPUs (AMD EPYC).", "Together these used 4.8 vCPU-hours."]}}